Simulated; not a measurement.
{"formula": "Mg2CrTi3S8", "space_group": "R-3m", "property": "orbital make-up of the electronic states", "method": {"name": "r²SCAN, with Löwdin's projections of the states", "program": "our DFT code", "known_error": "In our tests on 61 crystals, our DFT code and VASP agreed within 0.05 eV on a centre and 1 point on a share nine times in ten, but another choice of orbitals often changes a share by 10 to 60% of itself, and typically moves a centre by 0.1 eV, or by 0.3 for an early metal's d and 0.7 for a metal's p."}, "notes": ["Our DFT code projects the states on free atoms' orbitals, made orthogonal by Löwdin's method, and our own script averages over energy, so counts and shares are approximate.", "A shell's centre is the mean energy of the middle 80% of its filled states, over all its element's atoms, and its marks are the means around their 10% and 90% points. Its count includes its share of the bonds, so a formally empty shell has one too.", "Energies are from the Fermi level, and states are counted down to −17 eV. A shell may have gaps between its marks, so its centre is a mean and needn't be a level. Weight in a distant band can pull a mark far out, and the centre too.", "Densities of states are of both spins, and are converged to about 5%, except beside narrow peaks and in dips. Those at the Fermi level are averaged over about 0.1 eV, so beside a steep edge they take in its tail.", "The rest of the states lies in shells that aren't named, such as most elements' outer s, or in no orbital, as between the atoms. Most metals' empty p shells aren't projected on, so their neighbours' counts and shares take in part of that weight.", "The remaining notes are on the crystal's structure and ground state.", "Without a U, r²SCAN can turn an insulating sulfide or selenide with moments into a metal, as r²SCAN did GaV₄S₈ in our tests, though most such metals had no gap in HSE06 either.", "r²SCAN can give a metal moments that are too large, or that the real one lacks, and can choose the wrong order."], "caution": "The crystal's structure or ground state is in some doubt; see the notes after the results.", "structure": {"cell": {"a": 7.257, "c": 18.107}, "sites": [["Mg", "6c", 0, 0, 0.3747], ["Cr", "3a", 0, 0, 0], ["Ti", "9d", 0.5, 0, 0.5], ["S", "6c", 0, 0, 0.2412], ["S", "18h", 0.1518, 0.8482, 0.0853]], "relaxed_in": "r²SCAN", "starting_structure": "a calculated one from the Materials Project"}, "values": {"filled_shells": {"Cr 3d": {"electrons_per_atom": 4.6, "centre_eV": -2.94, "lower_mark_eV": -5.8, "upper_mark_eV": -1.6}, "Ti 3d": {"electrons_per_atom": 2.6, "centre_eV": -2.83, "lower_mark_eV": null, "upper_mark_eV": -0.1}, "S 3p": {"electrons_per_atom": 4.9, "centre_eV": -3.85, "lower_mark_eV": -5.5, "upper_mark_eV": -2.2}}, "states_at_the_fermi_level_per_eV_per_atom": 0.49, "mean_states_per_eV_per_atom_in_ranges_from_the_fermi_level": {"−1.5 to 0 eV": 0.14, "−0.3 to 0 eV": 0.59, "0 to 0.3 eV": 0.32, "0 to 1.5 eV": 0.56}, "shares_at_the_fermi_level_percent": {"Ti 3d": 81, "S 3p": 11, "Cr 3d": 4, "the rest": 4}, "states_at_the_fermi_level_per_eV_per_atom_of_its_element": {"Cr 3d": 0.27, "Ti 3d": 1.86, "S 3p": 0.091}}, "ground_state": {"method": "r²SCAN", "program": "our DFT code", "energy_above_hull_meV_per_atom": 61, "magnetic_order": "ferromagnetic", "kind_of_order_is_decided_in_this_method": false}, "notes_on_the_results": {"notes": ["Part of Ti 3d lies far down, among the s bands, which pull its lower mark down to −7.6 eV, so that isn't given as a value.", "Within 1.5 eV of the Fermi level the density of states, per eV and atom and averaged over about 0.1 eV, is highest (0.89) at +1.05 eV. Unaveraged, it is under 0.002, as in a gap or a very light band, from about −1.42 to −0.77 eV.", "The remaining notes are on the crystal's structure and ground state.", "The magnetic order is undecided, since the lowest states are too close to rank with confidence."]}, "run_times": {"this_property": ["Our DFT code, r²SCAN single point with density of states (14 atoms, 6×6×6 k-mesh, 11×11×11 k-mesh for the density of states, spin-polarised): 50 s on 16 vCPUs (AMD EPYC)."]}}